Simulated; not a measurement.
{"formula": "MgZn3Te4", "space_group": "I-42m", "property": "surface energy and band edges", "of": {"face": "(1 1 0)", "terminations": ["MgZnTe2, with Te at 2.11 Å beneath it as cut", "Zn2Te, with Te at 0.11 Å beneath it as cut"]}, "method": {"name": "r²SCAN+rVV10 on a slab, with HSE06 for the band edges that are marked so", "program": "dft", "known_error": "In our tests on ten faces, ionisation energies were on average 0.4 eV off in HSE06 and 0.8 in r²SCAN, and up to 1.1 and 1.7 too low (MgO), and seven faces' affinities 0.3 and 0.4 eV off on average, and up to 0.9 and 1.2; the surface energy is untested."}, "notes": ["The cut breaks 5.6 Zn–Te (2.64 to 2.65 Å) and 1.9 Mg–Te (2.76 Å) bonds per nm², for the two new faces together.", "The slab's two sides differ, so its energy and stress are their means, and any pair of numbers is in the order of the terminations.", "The slab is bare and stoichiometric. A learned potential (PET-OMat) chose its cut and starting positions, from which r²SCAN+rVV10 relaxed it, with its middle held. A reconstruction may have been missed.", "The remaining notes are on the crystal's structure and ground state.", "The gap in r²SCAN+rVV10 is typically 20 to 30% too narrow, by our tests.", "With spin–orbit coupling a gap in r²SCAN+rVV10 is usually too narrow, so it needn't be nearer the real one than the gap without."], "structure": {"cell": {"a": 6.179, "c": 12.318}, "sites": [["Mg", "2a", 0, 0, 0], ["Zn", "2b", 0, 0, 0.5], ["Zn", "4d", 0, 0.5, 0.25], ["Te", "8i", 0.2409, 0.2409, 0.3713]], "relaxed_in": "r²SCAN+rVV10", "starting_structure": "a calculated one from the Alexandria database", "slab": {"atoms": 40, "thickness_A": 21.8, "surface_cell": {"a": 7.55, "b": 7.55, "gamma": 109.3}}}, "values": {"mean_surface_energy_J_per_m2": 0.44, "ionisation_energy_eV": [5.49, 5.65], "electron_affinity_eV": [3.48, 3.65], "ionisation_energy_hse06_eV": [5.75, 5.9], "electron_affinity_hse06_eV": [3.29, 3.44], "mean_tensile_surface_stress_averaged_over_directions_N_per_m": 0.3, "outer_atoms_move_out_from_slab_middle_A": [{"Mg": -0.5, "Te": 0.18, "Zn": -0.54}, {"Zn": -0.55, "Te": 0.22}]}, "ground_state": {"method": "r²SCAN+rVV10", "program": "dft", "energy_above_hull_meV_per_atom": 14, "magnetic_order": "none"}, "notes_on_the_results": {"notes": ["The values leave out spin–orbit coupling, which takes the crystal's gap from 2.01 to 1.74 eV, and can move both band edges."]}, "run_times": {"this_property": ["The learned potential PET-OMat, first guess at the structure, which DFT may not use (8 atoms): 6 s on 4 vCPUs (AMD EPYC).", "The learned potential PET-OMat, screening and relaxations of candidate slabs, 3 runs (at most 128 atoms): from 25 s (1 face) to 4.4 min (13 faces) on 16 vCPUs, summing to 5.3 min.", "r²SCAN+rVV10 single point (40 atoms, 9 k-points, cell with vacuum): 4 s on one H100 GPU.", "r²SCAN+rVV10 single point, 9 runs: from 8 s (8 atoms, 4×4×4 k-mesh) to 81 s (40 atoms, 8 k-points, cell with vacuum) on 4 vCPUs, summing to 5.8 min.", "r²SCAN+rVV10 single point, 3 runs (cell with vacuum): from 24 s (32 atoms, 16 k-points) to 73 s (64 atoms, 8 k-points) on 16 vCPUs (AMD EPYC), summing to 2.1 min.", "r²SCAN+rVV10 relaxation in a fixed cell, 6 runs (cell with vacuum): from 14 s (32 atoms, 9 k-points, 2 steps) to 46 s (64 atoms, 3 k-points, 4 steps) on 16 vCPUs (AMD EPYC), summing to 2.8 min.", "r²SCAN+rVV10 single point with band energies, 3 runs (cell with vacuum): from 38 s (32 atoms, 16 k-points, bands at 16 k-points) to 3.7 min (64 atoms, 8 k-points, bands at 14 k-points) on 16 vCPUs (AMD EPYC), summing to 5.2 min.", "r²SCAN+rVV10 single point with band energies, 2 runs (8 atoms, bands at 1 k-point): 9 s (32 k-points) and 12 s (75 k-points) on 4 vCPUs.", "HSE06 single point with band energies (8 atoms, 75 k-points, bands at 4 k-points): 42 s on 16 vCPUs (Intel Xeon 6975P-C).", "HSE06 single point, 3 runs (cell with vacuum): from 4.4 min (24 atoms, 4 k-points) to 41 min (40 atoms, 2 k-points) on 16 vCPUs (AMD EPYC), summing to 51 min.", "Together these used 18 vCPU-hours and 4 s of an H100.", "These runs were for 3 cuts of its faces together."]}}